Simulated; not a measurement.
{"formula": "IrCu2Zn6", "space_group": "P-3m1", "property": "orbital make-up of the electronic states", "method": {"name": "r²SCAN, with Löwdin's projections of the states", "program": "our DFT code", "known_error": "In our tests on 61 crystals, our DFT code and VASP agreed within 0.05 eV on a centre and 1 point on a share nine times in ten, but another choice of orbitals often changes a share by 10 to 60% of itself, and typically moves a centre by 0.1 eV, or by 0.3 for an early metal's d and 0.7 for a metal's p."}, "notes": ["Our DFT code projects the states on free atoms' orbitals, made orthogonal by Löwdin's method, and our own script averages over energy, so counts and shares are approximate.", "A shell's centre is the mean energy of the middle 80% of its filled states, over all its element's atoms, and its marks are the means around their 10% and 90% points. Its count includes its share of the bonds, so a formally empty shell has one too.", "In our tests against measurement (in arXiv:1505.05245 and arXiv:2007.11150), r²SCAN put the d states of Zn and Cd 1.6 to 3.2 eV too high.", "Energies are from the Fermi level, and states are counted down to −12 eV, or −17 for Zn 3d. A shell may have gaps between its marks, so its centre is a mean and needn't be a level. Weight in a distant band can pull a mark far out, and the centre too.", "Densities of states are of both spins, and are converged to about 5%, except beside narrow peaks and in dips. Those at the Fermi level are averaged over about 0.1 eV, so beside a steep edge they take in its tail.", "These states are calculated without spin–orbit coupling, which would split Ir 5d."], "caution": "Some of these results are doubtful; see the notes after them.", "values": {"filled_shells": {"Ir 5d": {"electrons_per_atom": 8.6, "centre_eV": -2.56, "lower_mark_eV": -5.6, "upper_mark_eV": -0.9}, "Cu 3d": {"electrons_per_atom": 9.8, "centre_eV": -3.25, "lower_mark_eV": -4.4, "upper_mark_eV": -2.2}, "Zn 3d": {"electrons_per_atom": 10.0, "centre_eV": -7.75, "lower_mark_eV": -8.5, "upper_mark_eV": -7.1}}, "states_at_the_fermi_level_per_eV_per_atom": 0.3, "mean_states_per_eV_per_atom_in_ranges_from_the_fermi_level": {"−1.5 to 0 eV": 0.41, "−0.3 to 0 eV": 0.33, "0 to 0.3 eV": 0.24, "0 to 1.5 eV": 0.22}, "shares_at_the_fermi_level_percent": {"Ir 5d": 23, "Cu 3d": 7, "Zn 3d": 2, "the rest": 68}, "states_at_the_fermi_level_per_eV_per_atom_of_its_element": {"Ir 5d": 0.62, "Cu 3d": 0.098, "Zn 3d": 0.008}}, "structure": {"cell": {"a": 4.184, "c": 7.889}, "sites": [["Ir", "1a", 0, 0, 0], ["Cu", "2d", "1/3", "2/3", 0.2051], ["Zn", "2c", 0, 0, 0.3271], ["Zn", "2d", "1/3", "2/3", 0.5351], ["Zn", "2d", "1/3", "2/3", 0.8807]], "relaxed_in": "r²SCAN", "starting_structure": "a calculated one from the Alexandria database"}, "ground_state": {"method": "r²SCAN", "program": "our DFT code", "energy_above_hull_meV_per_atom": 89, "magnetic_order": "none"}, "notes_on_the_results": {"notes": ["Within 1.5 eV of the Fermi level the density of states, per eV and atom and averaged over about 0.1 eV, is highest (0.64) at −1.45 eV. Within 1.5 eV of the Fermi level it is lowest (0.18) at +0.85 eV.", "The rest of the states lies in shells that aren't named, such as most elements' outer s, or in no orbital, as between the atoms. At the Fermi level it is so large that the named shells are a poor description. Most metals' empty p shells aren't projected on, so their neighbours' counts and shares take in part of that weight."]}, "run_times": {"this_property": ["Our DFT code, r²SCAN single point with density of states (9 atoms, 500 k-points, 2,916-point k-mesh for the density of states): 15 s on 16 vCPUs (AMD EPYC)."]}}